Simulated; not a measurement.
{"formula": "As2TeSe2", "space_group": "R3m", "property": "Seebeck coefficient against doping and temperature", "of": {"carriers": "electrons"}, "method": {"name": "Boltzmann equation at a constant relaxation time, on HSE06's bands with spin–orbit coupling, as our own script fitted them to its levels and r²SCAN's", "program": "The DFT code and BoltzTraP2 26.3.1", "known_error": "In our tests on 16 doped crystals with gaps under 1 eV in r²SCAN, it missed 66 measured coefficients by 20 μV/K in the median, and nine in ten by under 70. Our checks add no k-points between the lines that a note describes, so a value can occasionally be off by several times what they show, above all where many bands cross near an edge, as in a supercell."}, "notes": ["Each mass is that of one parabolic band with as many electrons and the same conductivity or Seebeck coefficient. Those are of the electrons alone, and count the undoped crystal's own among them.", "The values without an axis are for grains of all orientations side by side.", "While one sign of carrier conducts, the coefficient depends on how the relaxation time changes with energy, and not on its length. The second set of values has scattering in proportion to the density of states, which in doped crystals missed measurements by more, nearly always falling short, and sometimes had the wrong sign.", "Doping only moves the Fermi level in the static crystal's bands, which is crude at 10²¹ per cm³. Phonon drag and polarons are left out, and whether the crystal can be so doped or so heated isn't calculated.", "The remaining notes are on the crystal's structure and ground state.", "Without spin–orbit coupling, a narrow gap in r²SCAN+rVV10 of a compound of Sb, Te, Hg or Tl can be too wide as well as too narrow.", "With spin–orbit coupling a gap in r²SCAN+rVV10 is usually too narrow, so it needn't be nearer the real one than the gap without."], "caution": "Some of these results are doubtful; see the notes after them.", "values": {"net_doping_per_cm3": [1e+18, 1e+19, 1e+20, 1e+21], "seebeck_coefficient_microvolt_per_K": {"300 K": [-323, -167, -91, -54], "600 K": [-487, -305, -159, -91], "900 K": [-279, -386, -227, -123]}, "seebeck_coefficient_with_scattering_by_density_of_states_microvolt_per_K": {"300 K": [-250, -75, -27, -21], "600 K": [-354, -168, -53, -22], "900 K": [-357, -244, -94, -28]}, "seebeck_coefficient_by_axis_microvolt_per_K": {"a": {"300 K": [-324, -168, -91, -51], "600 K": [-488, -305, -158, -86], "900 K": [-319, -385, -222, -115]}, "c": {"300 K": [-310, -159, -87, -77], "600 K": [-478, -305, -171, -126], "900 K": [-35, -399, -268, -166]}}, "conductivity_over_relaxation_time_1e18_per_ohm_m_s": {"300 K": [0.13, 1.2, 11, 78], "600 K": [0.12, 1.1, 10, 78], "900 K": [0.23, 1.0, 9.3, 76]}, "conductivity_over_relaxation_time_by_axis_1e18_per_ohm_m_s": {"a": {"300 K": [0.17, 1.7, 15, 100], "600 K": [0.16, 1.5, 14, 100], "900 K": [0.3, 1.4, 12, 96]}, "c": {"300 K": [0.04, 0.36, 3.1, 32], "600 K": [0.033, 0.32, 2.9, 34], "900 K": [0.096, 0.32, 2.9, 35]}}, "undoped_seebeck_coefficient_microvolt_per_K": {"600 K": -136, "900 K": -112}, "undoped_seebeck_coefficient_with_scattering_by_density_of_states_microvolt_per_K": {"600 K": -542, "900 K": -356}, "undoped_seebeck_coefficient_by_axis_microvolt_per_K": {"a": {"600 K": -236, "900 K": -171}, "c": {"600 K": 328, "900 K": 181}}, "undoped_conductivity_over_relaxation_time_1e18_per_ohm_m_s": {"600 K": 0.0097, "900 K": 0.19}, "undoped_conductivity_over_relaxation_time_by_axis_1e18_per_ohm_m_s": {"a": {"600 K": 0.012, "900 K": 0.24}, "c": {"600 K": 0.0052, "900 K": 0.098}}, "undoped_carriers_of_each_sign_per_cm3": {"600 K": 5.3e+16, "900 K": 1.2e+18}, "fermi_level_above_the_conduction_band_bottom_eV": {"300 K": [-0.03, 0.05, 0.19, 0.45], "600 K": [-0.13, 0.0, 0.16, 0.43], "900 K": [-0.23, -0.09, 0.11, 0.41]}, "conductivity_mass_in_electron_masses": {"300 K": [0.22, 0.23, 0.25, 0.36], "600 K": [0.25, 0.25, 0.28, 0.36], "900 K": [0.28, 0.28, 0.3, 0.37]}, "seebeck_mass_in_electron_masses": {"300 K": [0.26, 0.33, 0.69, 1.8], "600 K": [0.49, 0.53, 0.71, 1.6], "900 K": [0.72, 0.73, 0.87, 1.5]}, "highest_power_factor_over_relaxation_time_1e10_W_per_m_K2_s": {"300 K": 23, "600 K": 65, "900 K": 110}, "doping_at_that_power_factor_per_cm3": {"300 K": 1e+21, "600 K": 1e+21, "900 K": 1e+21}, "seebeck_coefficient_at_that_power_factor_microvolt_per_K": {"300 K": -54, "600 K": -91, "900 K": -123}, "with_a_coefficient_of_at_least_100_microvolt_per_K": {"highest_power_factor_over_relaxation_time_1e10_W_per_m_K2_s": {"300 K": 9.5, "600 K": 43}, "doping_at_that_power_factor_per_cm3": {"300 K": 8e+19, "600 K": 5e+20}, "seebeck_coefficient_at_that_power_factor_microvolt_per_K": {"300 K": -100, "600 K": -100}}, "gap_of_these_bands_eV": 0.69}, "structure": {"cell": {"a": 3.866, "c": 28.67}, "sites": [["As", "3a", 0, 0, 0], ["As", "3a", 0, 0, 0.214], ["Te", "3a", 0, 0, 0.3909], ["Se", "3a", 0, 0, 0.6059], ["Se", "3a", 0, 0, 0.8313]], "relaxed_in": "r²SCAN+rVV10", "starting_structure": "a calculated one from the Alexandria database"}, "ground_state": {"method": "r²SCAN+rVV10", "program": "dft", "energy_above_hull_meV_per_atom": 21, "magnetic_order": "none"}, "notes_on_the_results": {"notes": ["The bands are r²SCAN's, corrected by a fit to HSE06's own levels at 42 k-points. Near the edges the fit misses a point that is left out of it by about 7 meV, on average.", "The bands have a gap of 0.69 eV, against a gap of 0.51 eV in r²SCAN with spin–orbit coupling.", "Within 0.3 eV of their bottom, the conduction bands have minima at Γ (one valley) and at a point near k = (0, 0.09, 1.05) (6 valleys, 0.13 eV higher). Here k is in the reciprocal axes of the conventional cell. Valleys with a barrier of under 15 meV between them count as one. Where two bands cross, the interpolation can make the crossing look like a valley.", "The sums count the calculated bands' states within 1.2 eV of the band edges, with BoltzTraP2's limit on the Fermi function's argument (fd._FD_XMAX) set to 60. For the second set, our script finds the mean squared velocity at each energy in bins of 0.005 meV, on up to eight randomly shifted k-meshes.", "BoltzTraP2 interpolated the bands from 1,479 k-points that symmetry leaves distinct, and misses further points near the edges by about 2 meV. The crystal's lattice planes lie up to 9.6 Å apart, so each k-point near a band edge was put on a line of 12 across the zone, at right angles to those planes. As a check, the sums were repeated with lines of half as many, and with a Fourier series that is smoother from one line to the next, each time with other random shifts. That changes the given tables of Seebeck coefficients and conductivities by 2% or less, with a coefficient's size taken as at least 86 μV/K and at most 500.", "The undoped crystal's own electrons and holes change the coefficient by 10 μV/K or more up to 10¹⁹ per cm³ at 900 K, and the second set's often at heavier doping and lower temperature too. Those values hang on the gap, and on giving electrons and holes the same relaxation time.", "The undoped values hang on the gap, and the coefficient above all on the assumption that electrons and holes have the same relaxation time. At 600 K they hold only for a perfect crystal, since a real one's defects can outnumber so few carriers. At 300 K so few carriers cross the gap that they aren't given.", "The highest power factor is sought among the dopings of 10¹⁷ to 10²¹ per cm³ that give the coefficient the carriers' own sign, and leave the Fermi level within 0.5 eV of the gap. At 300, 600 and 900 K it is still rising at one of those limits. At 300 and 600 K its coefficient is under 100 μV/K in size, so the carriers' own conduction of heat would leave a poor thermoelectric."]}, "run_times": {"this_property": ["r²SCAN single point, 2 runs (5 atoms): 7 s (100 k-points) and 11 s (432 k-points) on 4 vCPUs (AMD EPYC).", "r²SCAN single point with band energies, 3 runs (5 atoms, 242 k-points): from 8 s (bands at 12 k-points) to 17 s (bands at 105 k-points) on 4 vCPUs (AMD EPYC), summing to 35 s.", "r²SCAN+SOC single point with band energies, 5 runs (5 atoms, 169 k-points): from 11 s (bands at 57 k-points) to 25 s (bands at 165 k-points) on 16 vCPUs (AMD EPYC), summing to 83 s.", "r²SCAN+SOC single point with band energies, 3 runs (5 atoms, 169 k-points): from 17 s (bands at 8 k-points) to 23 s (bands at 25 k-points) on 4 vCPUs (AMD EPYC), summing to 62 s.", "Gaussian-process model of a hybrid's correction to the bands, 3 runs: 2 to 3 s each on 4 vCPUs (AMD EPYC), summing to 8 s.", "HSE06+SOC single point with band energies, 2 runs (5 atoms, 49 k-points, light settings): 1.7 min (bands at 15 k-points) and 2.0 min (bands at 19 k-points) on 16 vCPUs (AMD EPYC).", "r²SCAN+SOC single point with band energies, 6 runs (5 atoms, 169 k-points): from 14 s to 6.1 min (both of those: bands at 161 k-points) on 16 vCPUs (Intel Xeon), summing to 18 min.", "BoltzTraP2, band interpolation and Boltzmann transport, 3 runs (5 atoms, 12 bands): from 63 s to 2.2 min (both of those: 1,479 irreducible k-points) on 4 vCPUs (AMD EPYC), summing to 5.2 min.", "BoltzTraP2, band interpolation and search for valleys (5 atoms, 12 bands, 522 irreducible k-points): 32 s on 4 vCPUs (AMD EPYC).", "Together these used 6.7 vCPU-hours."]}}